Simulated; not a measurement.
{"material": "amorphous Si₆₂B₃₀C₈ at 2.505 g/cm³", "nominal_atomic_percent": {"B": 30.0, "C": 8.0, "Si": 62.0}, "how_its_cells_were_made": "Learned potentials (NEPs) cooled 6 melts of about 100 atoms (starting temperature 2600 to 3600 K) at 5.8 to 30 K/ps, at the stated density. Of several coolings of each, the amorphous one of lowest energy was annealed by the learned potential PET-MAD. The amorphous ones were 4 from NEP89 and 2 from the NEP fitted to PBEsol. VASP, in r²SCAN+rVV10 without spin, then relaxed each glass's atoms at 0 K. Springs hindered gas molecules from forming while it was hot. The density is an input. So fast a quench leaves far more dangling bonds than a real film has, and the composition may really crystallise or unmix.", "cell": "Number 5 of 6. One cell's values scatter about the glass's.", "atoms_in_the_cell": {"B": 30, "C": 8, "Si": 62}, "structure": {"method": "A learned potential's quench, last relaxed in r²SCAN+rVV10 by our DFT code.", "cubic_cell_side_angstrom": 11.274, "positions_angstrom": {"B": [[7.39, 10.9, 8.37], [2.43, 2.28, 3.62], [9.56, 1.73, 9.8], [5.73, 11.25, 8.4], [8.55, 4.4, 5.2], [7.57, 10.31, 1.55], [8.52, 3.16, 7.39], [4.57, 6.94, 1.5], [4.34, 0.08, 0.66], [6.38, 2.72, 10.35], [4.51, 10.18, 8.89], [6.3, 10.02, 9.48], [2.7, 5.96, 8.19], [5.22, 9.82, 6.0], [1.05, 3.14, 2.7], [8.3, 5.44, 7.77], [8.54, 9.92, 5.14], [9.61, 2.03, 8.1], [2.01, 1.11, 9.92], [1.78, 1.68, 2.12], [2.26, 5.48, 9.78], [5.45, 7.17, 7.68], [9.2, 3.79, 1.31], [2.96, 7.09, 9.61], [4.46, 10.9, 7.19], [0.18, 9.41, 9.04], [3.67, 1.11, 6.84], [9.88, 0.27, 4.1], [3.74, 7.28, 7.95], [8.82, 0.5, 8.71]], "C": [[8.21, 3.09, 4.46], [9.03, 0.27, 5.41], [7.11, 2.59, 7.12], [6.17, 1.13, 4.6], [9.0, 4.52, 6.77], [3.87, 2.81, 3.83], [9.77, 1.05, 2.75], [11.16, 3.37, 3.73]], "Si": [[6.78, 7.17, 3.97], [8.24, 7.3, 0.17], [4.63, 1.9, 5.3], [4.16, 6.09, 11.04], [0.88, 2.4, 4.94], [5.32, 5.66, 2.81], [0.75, 8.6, 5.45], [7.07, 8.33, 8.38], [0.02, 5.05, 4.56], [7.69, 1.61, 5.56], [0.62, 10.2, 7.25], [2.47, 11.02, 6.1], [5.18, 7.81, 5.74], [1.78, 8.74, 10.16], [3.36, 8.31, 2.38], [0.12, 10.23, 3.97], [3.66, 4.12, 8.34], [2.49, 2.05, 8.2], [1.4, 8.26, 1.11], [3.14, 10.73, 10.27], [8.16, 2.51, 0.04], [5.51, 3.75, 6.63], [3.52, 9.13, 7.07], [9.73, 8.16, 5.64], [4.22, 4.49, 4.63], [2.25, 5.66, 4.12], [7.44, 9.46, 3.39], [3.98, 10.55, 2.47], [0.17, 1.11, 10.64], [8.75, 6.86, 9.16], [7.15, 9.85, 6.62], [10.51, 7.89, 8.06], [11.05, 9.67, 1.77], [5.56, 10.65, 4.21], [0.27, 5.2, 10.28], [8.14, 0.9, 1.79], [2.85, 4.06, 11.19], [5.07, 3.29, 2.42], [1.78, 4.8, 1.91], [9.02, 6.19, 4.22], [2.81, 1.65, 0.38], [10.02, 10.6, 9.93], [2.88, 7.79, 4.65], [10.04, 0.37, 6.95], [2.1, 0.16, 3.63], [5.16, 2.0, 0.47], [0.69, 6.05, 8.06], [5.9, 7.9, 0.36], [4.91, 8.2, 9.46], [10.88, 4.54, 6.77], [9.24, 5.79, 1.75], [9.09, 9.51, 0.54], [0.35, 2.38, 7.23], [9.53, 2.89, 3.08], [6.91, 2.28, 3.29], [6.08, 10.28, 0.23], [6.69, 1.66, 8.67], [0.05, 0.81, 1.69], [10.5, 3.25, 11.12], [6.36, 5.49, 7.89], [0.17, 6.28, 1.09], [5.51, 4.48, 9.84]]}}, "density": {"method": "It's an input.", "g_per_cm3": 2.51}, "pressure": {"method": "The static pressure at that density, in r²SCAN+rVV10 by our DFT code.", "known_error": "It was within 1.5 GPa of VASP's in 19 films. It depends on the quench, and isn't a prediction of a deposited film's stress.", "gpa": 0.5}, "thermal_conductivity": {"method": "Calculated by the harmonic theory of Allen and Feldman, in r²SCAN+rVV10 without spin, by our plane-wave PAW DFT code. That relaxed the cell's atoms again at its volume, to 0.003 eV/Å, and found its force constants by perturbation theory, at 500 eV and the k-point (¼, ¼, ¼). They were interpolated to 4×4×4 wavevectors. The long-ranged forces of the Born charges are left out in this cell, where the filled and empty levels at that k-point, which may be a defect's, lie within 0.5 eV, and the levels there are smeared by 0.05 eV. A mode's diffusivity sums its couplings to the others by the heat flux, and we gave that sum's delta function a Gaussian's standard deviation of 1.3 meV, which is four spacings of the lower half of the modes. The modes have Bose–Einstein statistics, and the structure is frozen at every temperature. Anharmonicity, the long free paths of sound waves, any electrons' heat and a film's interfaces are left out.", "known_error": "It failed its check, and can read far too low. For 17 films of silicon nitride, silicon and carbon at room temperature, it gave a median 0.7 of the measured value, and 0.4 to 1.0 for eight in ten. It told them apart no better than one constant does. Hydrogenated silicon came out at a third of the measured value, and a bulk diamond-like carbon at under a tenth. Three carbon films read 0.8 to 1.5 at room temperature, and 0.4 to 0.9 at 100 K.", "cautions": ["Some of these results are doubtful; see the notes after them."], "at_300_k_w_per_m_k": 0.798, "along_x_y_and_z_at_300_k_w_per_m_k": [0.79, 0.764, 0.839], "by_temperature_w_per_m_k": {"100 K": 0.432, "150 K": 0.599, "200 K": 0.698, "250 K": 0.759, "300 K": 0.798, "400 K": 0.841, "500 K": 0.864, "600 K": 0.877}, "notes_on_the_results": {"cautions": ["In this cell, halving or doubling the Gaussian changes the value at 100 K by 13%."]}}, "run_times": ["r²SCAN+rVV10 relaxation, perturbation theory and Allen–Feldman sums in our DFT code (100 atoms): 531 s on 16 vCPUs (AMD EPYC)."]}